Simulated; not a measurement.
{"formula": "Ca4Al6WO16", "space_group": "I-4", "property": "Raman spectrum", "method": {"name": "harmonic modes at Γ, from force constants, Born charges and Raman tensors by perturbation theory in r²SCAN, with Placzek's formula for a powder's areas at 532 nm and 300 K, off resonance", "program": "The DFT code, with our own scripts for the modes, their symmetries and their areas", "known_error": "In our tests on 40 insulators, half of 110 measured Raman lines were met within 1.4%, and nine in ten within 7%; the line of largest area was the one that is measured strongest in 8 of 10 crystals (whose spectra we took from memory), and no efficiency was set against a measured one."}, "notes": ["Strongest means of largest area. Widths aren't calculated, and a narrow line may stand taller.", "Only a few kinds of bond are examined in naming a mode's motion, so it may also stretch others.", "Stability away from Γ wasn't calculated.", "The values leave out spin–orbit coupling.", "The remaining notes are on the crystal's structure and ground state.", "In a wide-gap oxide of Ti, V, Nb, Ta, Mo or W, the gap in r²SCAN is typically 0 to 15% below the measured edge of absorption, by our tests."], "caution": "Some of these results are doubtful; see the notes after them.", "values": {"lines_allowed_by_symmetry": 58, "strongest_line_cm-1": 969, "strongest_line_percent_of_area": 22, "strongest_line_efficiency_1e-9_per_cm_per_sr": 25, "total_efficiency_1e-9_per_cm_per_sr": 110, "lines": [{"frequency_cm-1": 30, "symmetry": "E", "area_percent_of_strongest": null, "kinetic_energy_and_motion": "O 64%, Ca 25%"}, {"frequency_cm-1": 64, "symmetry": "E", "area_percent_of_strongest": 8, "kinetic_energy_and_motion": "W 38%, O 37%"}, {"frequency_cm-1": 85, "symmetry": "B", "area_percent_of_strongest": 1, "kinetic_energy_and_motion": "W 39%, O 28%, Ca 21%"}, {"frequency_cm-1": 91, "symmetry": "A", "area_percent_of_strongest": 6, "kinetic_energy_and_motion": "O 61%, Ca 39%"}, {"frequency_cm-1": 99, "symmetry": "E", "area_percent_of_strongest": 2, "kinetic_energy_and_motion": "O 76%"}, {"frequency_cm-1": 110, "symmetry": "B", "area_percent_of_strongest": "<1", "kinetic_energy_and_motion": "O 70%"}, {"frequency_cm-1": 122, "symmetry": "A", "area_percent_of_strongest": 4, "kinetic_energy_and_motion": "O 54%, Ca 28%, Al 17%"}, {"frequency_cm-1": 153, "symmetry": "E", "area_percent_of_strongest": 4, "kinetic_energy_and_motion": "Ca 46%, O 43%"}, {"frequency_cm-1": 159, "symmetry": "B", "area_percent_of_strongest": 10, "kinetic_energy_and_motion": "Ca 79%, O 15%"}, {"frequency_cm-1": 172, "symmetry": "A", "area_percent_of_strongest": 2, "kinetic_energy_and_motion": "O 82%"}, {"frequency_cm-1": 176, "symmetry": "A", "area_percent_of_strongest": 10, "kinetic_energy_and_motion": "Ca 84%"}, {"frequency_cm-1": 177, "symmetry": "E", "area_percent_of_strongest": 1, "kinetic_energy_and_motion": "O 50%, Ca 39%"}, {"frequency_cm-1": 184, "symmetry": "B", "area_percent_of_strongest": "<1", "kinetic_energy_and_motion": "Al 75%, O 25%"}, {"frequency_cm-1": 205, "symmetry": "E", "area_percent_of_strongest": 1, "kinetic_energy_and_motion": "O 52%, Ca 33%"}, {"frequency_cm-1": 211, "symmetry": "B", "area_percent_of_strongest": 6, "kinetic_energy_and_motion": "Ca 87%"}, {"frequency_cm-1": 211, "symmetry": "A", "area_percent_of_strongest": 3, "kinetic_energy_and_motion": "O 54%, Ca 43%"}, {"frequency_cm-1": 227, "symmetry": "A", "area_percent_of_strongest": 2, "kinetic_energy_and_motion": "O 50%, Ca 40%"}, {"frequency_cm-1": 230, "symmetry": "B", "area_percent_of_strongest": 1, "kinetic_energy_and_motion": "Ca 56%, O 30%"}, {"frequency_cm-1": 244, "symmetry": "E", "area_percent_of_strongest": 1, "kinetic_energy_and_motion": "Ca 44%, O 40%, Al 15%"}, {"frequency_cm-1": 273, "symmetry": "B", "area_percent_of_strongest": "<1", "kinetic_energy_and_motion": "O 90%"}, {"frequency_cm-1": 283, "symmetry": "A", "area_percent_of_strongest": "<1", "kinetic_energy_and_motion": "O 62%, Al 21%, Ca 17%"}, {"frequency_cm-1": 283, "symmetry": "E", "area_percent_of_strongest": 2, "kinetic_energy_and_motion": "O 49%, Ca 32%, Al 19%"}, {"frequency_cm-1": 303, "symmetry": "B", "area_percent_of_strongest": "<1", "kinetic_energy_and_motion": "O 87%"}, {"frequency_cm-1": 304, "symmetry": "A", "area_percent_of_strongest": 22, "kinetic_energy_and_motion": "O 82%"}, {"frequency_cm-1": 306, "symmetry": "E", "area_percent_of_strongest": 2, "kinetic_energy_and_motion": "O 87%"}, {"frequency_cm-1": 331, "symmetry": "A", "area_percent_of_strongest": 19, "kinetic_energy_and_motion": "O 81%"}, {"frequency_cm-1": 342, "symmetry": "B", "area_percent_of_strongest": 4, "kinetic_energy_and_motion": "O 93%"}, {"frequency_cm-1": 343, "symmetry": "E", "area_percent_of_strongest": 17, "kinetic_energy_and_motion": "O 79%"}, {"frequency_cm-1": 361, "symmetry": "B", "area_percent_of_strongest": 61, "kinetic_energy_and_motion": "O 88%"}, {"frequency_cm-1": 386, "symmetry": "A", "area_percent_of_strongest": 1, "kinetic_energy_and_motion": "O 64%, Al 27%"}, {"frequency_cm-1": 387, "symmetry": "E", "area_percent_of_strongest": "<1", "kinetic_energy_and_motion": "O 56%, Al 39%"}, {"frequency_cm-1": 388, "symmetry": "B", "area_percent_of_strongest": "<1", "kinetic_energy_and_motion": "O 61%, Al 36%"}, {"frequency_cm-1": 393, "symmetry": "E", "area_percent_of_strongest": "<1", "kinetic_energy_and_motion": "O 51%, Al 42%"}, {"frequency_cm-1": 407, "symmetry": "B", "area_percent_of_strongest": 1, "kinetic_energy_and_motion": "O 76%, Al 20%"}, {"frequency_cm-1": 413, "symmetry": "E", "area_percent_of_strongest": 3, "kinetic_energy_and_motion": "O 72%, Al 20%"}, {"frequency_cm-1": 439, "symmetry": "A", "area_percent_of_strongest": 13, "kinetic_energy_and_motion": "O 89%"}, {"frequency_cm-1": 452, "symmetry": "A", "area_percent_of_strongest": 2, "kinetic_energy_and_motion": "O 90%"}, {"frequency_cm-1": 458, "symmetry": "B", "area_percent_of_strongest": 2, "kinetic_energy_and_motion": "O 87%"}, {"frequency_cm-1": 493, "symmetry": "A", "area_percent_of_strongest": 4, "kinetic_energy_and_motion": "Al 78%, O 21%"}, {"frequency_cm-1": 505, "symmetry": "B", "area_percent_of_strongest": 3, "kinetic_energy_and_motion": "Al 70%, O 29%"}, {"frequency_cm-1": 517, "symmetry": "E", "area_percent_of_strongest": "<1", "kinetic_energy_and_motion": "Al 55%, O 44%"}, {"frequency_cm-1": 528, "symmetry": "A", "area_percent_of_strongest": "<1", "kinetic_energy_and_motion": "O 52%, Al 48%"}, {"frequency_cm-1": 623, "symmetry": "E", "area_percent_of_strongest": 1, "kinetic_energy_and_motion": "Al 75%, O 24%; stretches Al–O"}, {"frequency_cm-1": 631, "symmetry": "B", "area_percent_of_strongest": "<1", "kinetic_energy_and_motion": "Al 76%, O 23%; stretches Al–O"}, {"frequency_cm-1": 675, "symmetry": "B", "area_percent_of_strongest": "<1", "kinetic_energy_and_motion": "Al 73%, O 27%; stretches Al–O"}, {"frequency_cm-1": 679, "symmetry": "E", "area_percent_of_strongest": "<1", "kinetic_energy_and_motion": "Al 73%, O 27%; stretches Al–O"}, {"frequency_cm-1": 811, "symmetry": "B", "area_percent_of_strongest": "<1", "kinetic_energy_and_motion": "O 73%, Al 27%; stretches Al–O"}, {"frequency_cm-1": 846, "symmetry": "E", "area_percent_of_strongest": 4, "kinetic_energy_and_motion": "O 74%, Al 26%; stretches Al–O"}, {"frequency_cm-1": 856, "symmetry": "B", "area_percent_of_strongest": 8, "kinetic_energy_and_motion": "O 89%; stretches W–O"}, {"frequency_cm-1": 863, "symmetry": "B", "area_percent_of_strongest": 7, "kinetic_energy_and_motion": "O 80%, Al 20%; stretches Al–O"}, {"frequency_cm-1": 863, "symmetry": "E", "area_percent_of_strongest": 37, "kinetic_energy_and_motion": "O 88%; stretches W–O"}, {"frequency_cm-1": 879, "symmetry": "A", "area_percent_of_strongest": "<1", "kinetic_energy_and_motion": "O 78%, Al 22%; stretches Al–O"}, {"frequency_cm-1": 888, "symmetry": "E", "area_percent_of_strongest": 2, "kinetic_energy_and_motion": "O 76%, Al 24%; stretches Al–O"}, {"frequency_cm-1": 899, "symmetry": "A", "area_percent_of_strongest": "<1", "kinetic_energy_and_motion": "O 80%, Al 20%; stretches Al–O"}, {"frequency_cm-1": 936, "symmetry": "B", "area_percent_of_strongest": "<1", "kinetic_energy_and_motion": "O 84%, Al 16%; stretches Al–O"}, {"frequency_cm-1": 960, "symmetry": "A", "area_percent_of_strongest": 60, "kinetic_energy_and_motion": "O 90%; stretches Al–O"}, {"frequency_cm-1": 961, "symmetry": "E", "area_percent_of_strongest": 1, "kinetic_energy_and_motion": "O 78%, Al 22%; stretches Al–O"}, {"frequency_cm-1": 969, "symmetry": "A", "area_percent_of_strongest": 100, "kinetic_energy_and_motion": "O 95%; stretches W–O and Al–O"}], "optical_modes_by_where_symmetry_allows_them": {"Raman": "18A", "Raman and infrared": "20B + 20E"}, "mean_electronic_permittivity": 2.63}, "structure": {"cell": {"a": 9.249, "c": 9.456}, "sites": [["Ca", "8g", 0.2137, 0.2494, 0.0164], ["Al", "2a", 0, 0, 0], ["Al", "2b", 0, 0, 0.5], ["Al", "8g", 0.0158, 0.2476, 0.7437], ["W", "2c", 0, 0.5, 0.25], ["O", "8g", 0.0153, 0.8434, 0.9024], ["O", "8g", 0.0209, 0.3448, 0.1412], ["O", "8g", 0.0688, 0.1496, 0.5942], ["O", "8g", 0.1484, 0.667, 0.7081]], "relaxed_in": "r²SCAN", "starting_structure": "a calculated one from the Alexandria database"}, "ground_state": {"method": "r²SCAN", "program": "dft", "energy_above_hull_meV_per_atom": 35, "magnetic_order": "none"}, "notes_on_the_results": {"notes": ["Its lines under 50 cm⁻¹ aren't counted among the strongest, in the shares or in the efficiencies. They lie close to the laser's own line, and their areas go nearly as the inverse square of an unsure frequency. As calculated, and in percent of the strongest line above 50 cm⁻¹, the area is 27 at 30 cm⁻¹.", "In the vibration at 969 cm⁻¹, with the largest move of an atom taken as 0.1 Å, the first-order changes of length include −0.06 to +0.08 Å for Al–O (1.72 to 1.76 Å long, and changing most at 1.74), +0.10 Å for W–O (1.78 Å long) and −0.07 to 0.00 Å for Ca–O (2.31 to 2.53 Å long, and changing most at 2.31).", "For the three strongest lines above 50 cm⁻¹, the sites with at least 15% of the kinetic energy are: O2 (66%) and O1 (27%) in the A line at 969 cm⁻¹; O2 (77%) in the B line at 361 cm⁻¹; O1 (55%) and O2 (34%) in the A line at 960 cm⁻¹. An element's sites are numbered in the structure's order.", "The polar mode at 30 cm⁻¹ is so soft that a small error in the forces would move it far.", "Polar modes are given at their transverse frequencies, with only the Raman area that is scattered within about 15 cm⁻¹ of those. Their longitudinal and oblique waves scatter at other frequencies, up to 976 cm⁻¹, and are left out of the lines, the total and the shares."]}, "run_times": {"this_property": ["r²SCAN DFPT Γ-point phonons, permittivity and Born charges with their ground state (27 atoms, 3×3×3 k-mesh, further k-points of its own for the field's response): 48 s on 16 vCPUs (AMD EPYC).", "r²SCAN DFPT Raman tensors and χ⁽²⁾ with their ground state (27 atoms, 2×2×2 k-mesh, 3×3×3 k-mesh for the density and further k-points of its own for the field's response): 1.7 min on 16 vCPUs (Intel Xeon).", "Together these used 40 vCPU-minutes."]}}